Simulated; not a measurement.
{"formula": "LiBO2", "space_group": "I-42d", "property": "Seebeck coefficient against doping and temperature", "of": {"carriers": "electrons"}, "method": {"name": "Boltzmann equation at a constant relaxation time, on HSE06's bands with spin–orbit coupling, as our own script fitted them to its levels and r²SCAN's", "program": "The DFT code and BoltzTraP2 26.3.1", "known_error": "In our only tests with gaps over 1 eV in r²SCAN, on three oxides and TiCoSb, whose gaps reach 2.2 eV, it fell short of all 14 measured coefficients, typically by a third."}, "notes": ["BoltzTraP2 interpolated the bands from 172 k-points that symmetry leaves distinct, and misses further points near the edges by about 1 meV.", "Each mass is that of one parabolic band with as many electrons and the same conductivity or Seebeck coefficient.", "The values without an axis are for grains of all orientations side by side.", "While one sign of carrier conducts, the coefficient depends on how the relaxation time changes with energy, and not on its length. The second set of values has scattering in proportion to the density of states, which in doped crystals missed measurements by more, nearly always falling short, and sometimes had the wrong sign.", "The highest power factor is sought among the dopings of 10¹⁷ to 10²¹ per cm³ that give the coefficient the carriers' own sign, and leave the Fermi level within 0.5 eV of the gap.", "Doping only moves the Fermi level in the static crystal's bands, which is crude at 10²¹ per cm³. Phonon drag and polarons are left out, and whether the crystal can be so doped or so heated isn't calculated.", "The remaining notes are on the crystal's structure and ground state.", "The measured crystal that matches it was made under high pressure, and may be only metastable at normal pressure.", "The gap in r²SCAN is typically 20 to 30% too narrow, by our tests."], "caution": "Some of these results are doubtful; see the notes after them.", "values": {"net_doping_per_cm3": [1e+18, 1e+19, 1e+20, 1e+21], "seebeck_coefficient_microvolt_per_K": {"300 K": [-411, -219, -71, null], "600 K": [-500, -304, -128, null], "900 K": [-553, -356, -171, null]}, "seebeck_coefficient_with_scattering_by_density_of_states_microvolt_per_K": {"300 K": [-363, -178, -49, null], "600 K": [-454, -260, -95, null], "900 K": [-507, -311, -132, null]}, "seebeck_coefficient_by_axis_microvolt_per_K": {"a": {"300 K": [-411, -219, -72, null], "600 K": [-500, -305, -128, null], "900 K": [-553, -356, -171, null]}, "c": {"300 K": [-410, -219, -71, null], "600 K": [-500, -304, -128, null], "900 K": [-552, -356, -170, null]}}, "conductivity_over_relaxation_time_1e18_per_ohm_m_s": {"300 K": [0.054, 0.54, 5.3, null], "600 K": [0.053, 0.53, 5.2, null], "900 K": [0.052, 0.52, 5.2, null]}, "conductivity_over_relaxation_time_by_axis_1e18_per_ohm_m_s": {"a": {"300 K": [0.049, 0.49, 4.9, null], "600 K": [0.049, 0.49, 4.8, null], "900 K": [0.049, 0.48, 4.8, null]}, "c": {"300 K": [0.062, 0.62, 6.1, null], "600 K": [0.061, 0.61, 6.0, null], "900 K": [0.06, 0.6, 6.0, null]}}, "fermi_level_above_the_conduction_band_bottom_eV": {"300 K": [-0.06, 0.01, 0.14, null], "600 K": [-0.17, -0.05, 0.13, null], "900 K": [-0.3, -0.12, 0.1, null]}, "conductivity_mass_in_electron_masses": {"300 K": [0.53, 0.53, 0.53, null], "600 K": [0.53, 0.53, 0.54, null], "900 K": [0.54, 0.54, 0.54, null]}, "seebeck_mass_in_electron_masses": {"300 K": [0.53, 0.53, 0.53, null], "600 K": [0.53, 0.53, 0.53, null], "900 K": [0.53, 0.53, 0.53, null]}, "highest_power_factor_over_relaxation_time_1e10_W_per_m_K2_s": {"300 K": 3.1, "600 K": 8.6, "900 K": 16}, "doping_at_that_power_factor_per_cm3": {"300 K": 3e+19, "600 K": 1e+20, "900 K": 2e+20}, "seebeck_coefficient_at_that_power_factor_microvolt_per_K": {"300 K": -130, "600 K": -131, "900 K": -131}, "gap_of_these_bands_eV": 9.21}, "structure": {"cell": {"a": 4.177, "c": 6.535}, "sites": [["Li", "4a", 0, 0, 0], ["B", "4b", 0, 0, 0.5], ["O", "8d", 0.3412, 0.25, 0.125]], "relaxed_in": "r²SCAN", "starting_structure": "a measured one from the Crystallography Open Database"}, "ground_state": {"method": "r²SCAN", "program": "dft", "energy_above_hull_meV_per_atom": 0, "magnetic_order": "none"}, "notes_on_the_results": {"notes": ["The bands are r²SCAN's, corrected by a fit to HSE06's own levels at 66 k-points. Near the edges the fit misses a point that is left out of it by about 4 meV, on average.", "The bands have a gap of 9.21 eV, against a gap of 8.14 eV in r²SCAN with spin–orbit coupling.", "Within 0.3 eV of their bottom, the conduction bands have minima at Γ (one valley).", "A null Seebeck coefficient at one doping is where the Fermi level would lie over 0.5 eV beyond the gap, which wasn't calculated."]}, "run_times": {"this_property": ["r²SCAN+SOC single point with band energies, 2 runs (8 atoms, 144 k-points): 6 s (bands at 75 k-points) and 8 s (bands at 108 k-points) on 16 vCPUs (AMD EPYC).", "r²SCAN+SOC single point with band energies, 3 runs (8 atoms, 144 k-points): from 9 s (bands at 19 k-points) to 11 s (bands at 18 k-points) on 4 vCPUs, summing to 30 s.", "Gaussian-process model of a hybrid's correction to the bands, 3 runs: 2 to 3 s each on 4 vCPUs (AMD EPYC), summing to 7 s.", "HSE06+SOC single point with band energies, 2 runs (8 atoms, 5×5×5 k-mesh, light settings): 28 s (bands at 20 k-points) and 30 s (bands at 28 k-points) on 16 vCPUs (AMD EPYC).", "BoltzTraP2, band interpolation and Boltzmann transport (8 atoms, 14 bands, 172 irreducible k-points): 22 s on 4 vCPUs (AMD EPYC).", "BoltzTraP2, band interpolation and search for valleys (8 atoms, 14 bands, 172 irreducible k-points): 5 s on 4 vCPUs (AMD EPYC).", "Together these used 23 vCPU-minutes."]}}